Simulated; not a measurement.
{"formula": "CuInSe2", "space_group": "I-42d", "property": "sound speeds, the Debye temperature, and rough estimates of the thermal conductivity", "method": {"name": "Christoffel's equation for sound, starting from the crystal as relaxed in revPBE", "program": "dft", "run_in": "revPBE", "by_quantity": ["Debye temperature, longitudinal speed of sound, transverse speed of sound: revPBE, from the elastic constants"], "in_general": "The elastic constants, from strained cells in the ground state's own method, give the speeds and the Debye temperature. Cahill's model gives the conductivity of a glass, and Slack's formula a rough one for the crystal, with no scattering calculated and the anharmonicity guessed from Poisson's ratio. In our test on 51 measured crystals, with r²SCAN's elastic constants, Slack's was typically off by a factor of 2.6, either way. The ground state's own program gives the stresses. Our own scripts fit the elastic constants to them, and apply the published formulas."}, "values": {"longitudinal_sound_speed_of_a_polycrystal_in_km/s": 3.78, "shear_sound_speed_of_a_polycrystal_in_km/s": 1.99, "Debye_mean_of_the_sound_speeds_in_km/s": 2.2, "highest_sound_speed_in_any_direction_in_km/s": 4.04, "lowest_sound_speed_in_any_direction_in_km/s": 1.54, "acoustic_impedance_of_a_polycrystal_in_MRayl": 20.2, "Debye_temperature_from_the_elastic_constants_in_K": 220, "least_lattice_thermal_conductivity_at_300_K_by_Cahill's_model_in_W/(m_K)": 0.47, "lattice_thermal_conductivity_at_300_K_by_Slack's_formula_in_W/(m_K)": null}, "structure": {"cell": {"a": 5.924, "c": 11.921}, "sites": [["Cu", "4a", 0, 0, 0], ["In", "4b", 0, 0, 0.5], ["Se", "8d", 0.2201, 0.25, 0.125]], "relaxed_in": "revPBE", "starting_structure": "a measured one from the Crystallography Open Database"}, "notes_on_the_results": {"notes": ["Sound, from the elastic constants by the DFT code's revPBE: in a polycrystal 3.78 km/s lengthwise and 1.99 in shear, from a bulk modulus of 48.0 GPa, a shear modulus of 21.1 GPa and a density of 5.34 g/cm³. Its acoustic impedance is 20.2 MRayl.", "The three waves' speeds in km/s are 3.48, 2.35 and 2.35 along a; 3.51, 2.35 and 2.35 along c. Over all directions they range from 1.54 to 4.04.", "Debye temperature: 220 K, from a mean speed of 2.20 km/s, which is over the single crystal's directions and weights the slowest waves most.", "Cahill's model gives 0.47 W/(m K) at 300 K for the conductivity that its lattice would have as a glass, which is roughly the least that it could have.", "In revPBE it is a metal, whose electrons carry and scatter heat, so Slack's estimate is left out."]}, "run_times": {"this_calculation": ["revPBE relaxation in a fixed cell for the elastic constants, 4 runs (8 atoms, 12×12×12 k-mesh): from 2.1 min (5 steps) to 12 min (7 steps) on 16 vCPUs (Intel Xeon), summing to 21 min."]}}